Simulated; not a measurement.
{"formula": "Nb2Ru5Ir", "space_group": "Pbam", "property": "Mössbauer parameters", "of": {"nucleus": "99Ru"}, "method": {"name": "r²SCAN", "program": "dft", "known_error": "In our tests its isomer shifts missed 11 measured ones by 0.06 mm/s on average, of a range of 1.9."}, "notes": ["The parameters are for atoms at rest. Velocities are for the γ ray of 89.4 keV. The coupling is eQVzz, for the excited level's tabulated quadrupole moment Q of +231 mb (Stone, IAEA, INDC(NDS)-0833, 2021). A site's number counts its element's sites in the structure's order.", "The isomer shift is against Ru metal, from the density at the nucleus by a straight line that is fitted to the measured shifts of 11 sites. Four of those are complex ions, which we calculated in salts of our own choice. We haven't compared this nucleus's calculated couplings with measured ones.", "Spin–orbit coupling is left out, which can move the gradients at and beside Ir. In our tests it moved some heavy elements' by next to nothing, and Bi's in Bi₂Se₃ by over half.", "Where the asymmetry is near 1, the signs and Vzz's axis say little."], "structure": {"cell": {"a": 5.478, "b": 10.962, "c": 3.878}, "sites": [["Nb", "4g", 0.2485, 0.1266, 0], ["Ru", "2b", 0, 0, 0.5], ["Ru", "4g", 0.2482, 0.8749, 0], ["Ru", "4h", 0.0008, 0.2512, 0.5], ["Ir", "2d", 0, 0.5, 0.5]], "relaxed_in": "r²SCAN", "starting_structure": "a calculated one from the Alexandria database"}, "values": {"sites": {"Ru1": {"isomer_shift_mm_per_s": 0.01, "quadrupole_coupling_mm_per_s": -0.08, "Vzz_1e21_V_per_m2": -1.07, "asymmetry": 0.84, "Vzz_axis": "at 52° to its shortest bond (to Ir)"}, "Ru2": {"isomer_shift_mm_per_s": 0.01, "quadrupole_coupling_mm_per_s": 0.06, "Vzz_1e21_V_per_m2": 0.78, "asymmetry": 0.17, "Vzz_axis": "at 45° to its shortest bond (to Nb)"}, "Ru3": {"isomer_shift_mm_per_s": 0.03, "quadrupole_coupling_mm_per_s": -0.04, "Vzz_1e21_V_per_m2": -0.46, "asymmetry": 0.0, "Vzz_axis": "at 33° to its shortest bond (to Ir)"}}, "mean_isomer_shift_mm_per_s": 0.02}, "ground_state": {"method": "r²SCAN", "program": "dft", "energy_above_hull_meV_per_atom": 27, "magnetic_order": "none"}, "notes_on_the_results": {"notes": ["At Ru1, a coarser mesh of k-points changes the quadrupole coupling by 0.01 mm/s.", "At Ru2, a coarser mesh of k-points changes the quadrupole coupling by 0.01 mm/s.", "At Ru3, a coarser mesh of k-points changes the quadrupole coupling by 0.01 mm/s.", "By Löwdin's projections, Ru1's d orbitals hold 7.26 electrons, and dxy + dx²−y² − (dxz + dyz)/2 − dz² is −0.07, with z along the axis of Vzz; Ru2's d orbitals hold 7.26 electrons, and dxy + dx²−y² − (dxz + dyz)/2 − dz² is −0.07, with z along the axis of Vzz; Ru3's d orbitals hold 7.25 electrons, and dxy + dx²−y² − (dxz + dyz)/2 − dz² is +0.12, with z along the axis of Vzz. These counts move charge from anions to cations, so they compare only between sites with like neighbours, and to about 0.03 electron. A positive imbalance makes Vzz more positive, but uneven p orbitals, which aren't counted, often outweigh it."]}, "run_times": {"this_property": ["r²SCAN single point with electric field gradients, 2 runs (16 atoms): 16 s (420 k-points) and 33 s (800 k-points) on 16 vCPUs (Intel Xeon).", "r²SCAN single point (16 atoms, 420 k-points): 47 s on 16 vCPUs (Intel Xeon).", "Together these used 26 vCPU-minutes."]}}